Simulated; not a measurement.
{"formula": "Ir2ZrGe", "space_group": "Cmcm", "property": "Bader charges", "method": {"name": "r²SCAN, with Bader's analysis of the density", "program": "our DFT code", "known_error": "In our tests on over 100 crystals, our DFT code's and VASP's mean charges of an element differed by 0.01 e in the median, and by about 0.3 e at most, in perchlorates, where our DFT code's match a calculation with all the electrons."}, "notes": ["A Bader charge is not an oxidation state: in a salt it's usually smaller, and in an alloy it also counts how the atoms share the space.", "Our own script averages the atoms' charges, and gives any maximum of the density on a bond between two like atoms of a non-metal or metalloid to those atoms.", "Electrons between the atoms, as in an electride, count as an atom's unless the density has a maximum there.", "The values leave out spin–orbit coupling."], "structure": {"cell": {"a": 3.682, "b": 9.993, "c": 7.052}, "sites": [["Ir", "8f", 0, 0.1321, 0.0484], ["Zr", "4c", 0, 0.4514, 0.25], ["Ge", "4c", 0, 0.7334, 0.25]], "relaxed_in": "r²SCAN", "starting_structure": "a calculated one from the Alexandria database"}, "values": {"mean_charges_e": {"Ir": -1.02, "Zr": 1.82, "Ge": 0.23}, "mean_basin_volumes_Å3": {"Ir": 19.8, "Zr": 12.7, "Ge": 12.6}}, "ground_state": {"method": "r²SCAN", "program": "our DFT code", "energy_above_hull_meV_per_atom": 97, "magnetic_order": "none"}, "run_times": {"this_property": ["Our DFT code, r²SCAN single point with Bader charges (8 atoms, 750 k-points): 95 s on 4 vCPUs (Intel Xeon)."]}}